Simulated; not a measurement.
{"formula": "Sr4N2Se", "space_group": "Cmcm", "property": "elastic stiffness", "method": {"name": "r²SCAN, from the stresses under strains of about 1% with the atoms relaxed, at 0 K", "program": "dft", "known_error": "In our tests of r²SCAN on semiconductors and insulators without moments, the bulk modulus was typically 6% from the measured one (167 crystals), and the shear modulus 4%, mostly too high (57)."}, "notes": ["The constants are the independent ones, in Voigt's notation, with x along a and y in the plane of a and b.", "The first three moduli are a polycrystal's, as Hill's means of Reuss's and Voigt's bounds, and they give the sound speeds and the Debye temperature. The hydrostatic bulk modulus is a single crystal's, in the limit of zero pressure. The minimum conductivity is Cahill's estimate of what vibrations alone would carry in the same solid fully disordered, at high temperature, and isn't the crystal's.", "An elastically stable crystal can still have unstable vibrations."], "values": {"bulk_modulus_GPa": 53.7, "shear_modulus_GPa": 28.1, "young_modulus_GPa": 71.9, "poisson_ratio": 0.28, "elastically_stable": true, "elastic_constants_GPa": {"C11": 108, "C12": 25.8, "C13": 29.7, "C22": 90.4, "C23": 42.7, "C33": 88.0, "C44": 29.3, "C55": 25.1, "C66": 25.9}, "density_g_per_cm3": 4.5, "hydrostatic_bulk_modulus_GPa": 53.7, "bulk_modulus_bounds_GPa": [53.7, 53.7], "shear_modulus_bounds_GPa": [27.7, 28.6], "universal_anisotropy_index": 0.17, "bulk_over_shear_modulus": 1.91, "young_moduli_along_x_y_z_GPa": [96.3, 68.4, 64.8], "linear_compressibilities_along_x_y_z_per_TPa": [6.0, 6.41, 6.23], "longitudinal_sound_speed_km_per_s": 4.5, "transverse_sound_speed_km_per_s": 2.5, "mean_sound_speed_km_per_s": 2.78, "debye_temperature_K": 287, "minimum_lattice_thermal_conductivity_W_per_m_K": 0.63}, "structure": {"cell": {"a": 3.987, "b": 13.074, "c": 12.946}, "sites": [["Sr", "4a", 0, 0, 0], ["Sr", "4c", 0, 0.4362, 0.25], ["Sr", "8f", 0, 0.2652, 0.6028], ["N", "8f", 0, 0.3616, 0.0676], ["Se", "4c", 0, 0.1082, 0.25]], "relaxed_in": "r²SCAN", "starting_structure": "a calculated one from the Alexandria database"}, "ground_state": {"method": "r²SCAN", "program": "dft", "energy_above_hull_meV_per_atom": 29, "magnetic_order": "none"}, "notes_on_the_results": {"notes": ["The remaining notes are on the crystal's structure and ground state.", "At its size, the gap in r²SCAN is typically 20 to 40% too narrow, by our tests, and can be under half the real one."]}, "run_times": {"this_property": ["r²SCAN relaxation in a fixed cell for the elastic constants, 7 runs (14 atoms, 192 k-points): from 19 s (3 steps) to 36 s (4 steps) on 16 vCPUs (AMD EPYC), summing to 3.4 min."]}}